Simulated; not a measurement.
{"formula": "HfCr4Al", "space_group": "F-43m", "property": "band gap", "method": {"name": "HSE06, without phonons or spin–orbit coupling", "program": "dft", "known_error": "In our tests HSE06 closed several narrow gaps, of up to 0.3 eV, and an optical one of 0.75 eV. A zero can also be false where the real crystal has a lower symmetry."}, "notes": ["The remaining notes are on the crystal's structure and ground state.", "r²SCAN puts the magnetic metals Cr, Fe and Co too low in energy beside many of their compounds, so one that has been made can seem unstable, most of all where that element is among its competing phases.", "r²SCAN can give a metal moments that are too large, or that the real one lacks, and can choose the wrong order."], "caution": "The crystal's structure or ground state is in some doubt; see the notes after the results.", "values": {"band_gap_eV": 0.0}, "structure": {"cell": {"a": 7.158}, "sites": [["Hf", "4a", 0, 0, 0], ["Cr", "16e", 0.6245, 0.6245, 0.6245], ["Al", "4c", 0.25, 0.25, 0.25]], "relaxed_in": "r²SCAN", "starting_structure": "a calculated one from the Alexandria database"}, "ground_state": {"method": "r²SCAN", "program": "dft", "energy_above_hull_meV_per_atom": 289, "band_gap_eV": 0.0, "band_gap_with_spin_orbit_eV": 0.0, "magnetic_order": "antiferromagnetic"}, "notes_on_the_results": {"notes": ["The remaining notes are on the crystal's structure and ground state.", "In its magnetic order, a distortion strains the crystal by up to 2.1% and shifts atoms by up to 0.09 Å, which is averaged out in the structure that is given."]}, "run_times": {"this_property": ["HSE06 single point with band energies (12 atoms, 108 k-points, bands at 9 k-points, spin-polarised): 2.1 min on 16 vCPUs (AMD EPYC).", "HSE06 single point (12 atoms, 108 k-points, spin-polarised): 80 s on 16 vCPUs (AMD EPYC).", "Together these used 54 vCPU-minutes."]}}